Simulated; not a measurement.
{"formula": "KPbLaBr6", "space_group": "P-31c", "property": "relaxed structure and formation energy", "method": {"name": "r²SCAN+rVV10", "program": "dft"}, "notes": ["A learned potential took the relaxation's first steps, and DFT finished it. No distortion of lower symmetry was looked for, except any that an order of spins or orbitals brings, so the crystal may be unstable against one.", "The values with spin–orbit coupling rest on a further run, with no atom moved. All the others leave it out. In our tests on four compounds of Pb, formation energies lay 0.12 eV per atom below measured enthalpies on average without the coupling, and 0.03 below with it.", "The hull is built from a list of measured and predicted phases of these elements, in the same method. Most of those were relaxed by a learned potential and then loosely by DFT, which in a few left the potential's cell as it was.", "Without spin–orbit coupling, which lowers free atoms of Tl, Pb, Bi and Po, the cohesive energy is too high.", "The formation energy is relative to bcc K, fcc Pb, double hcp La and solid Br₂.", "Our list of phases has no other structure of this formula, so none was compared.", "Without spin–orbit coupling, the gap in r²SCAN+rVV10 of a halide of Tl or Pb is typically about 10% too narrow.", "With spin–orbit coupling a gap in r²SCAN+rVV10 is usually too narrow, so it needn't be nearer the real one than the gap without."], "values": {"formation_energy_eV_per_atom": -1.765, "energy_above_hull_meV_per_atom": 67, "cohesive_energy_eV_per_atom": 3.67, "band_gap_eV": 4.1, "gap_is_direct": false, "least_direct_gap_eV": 4.11, "density_g_per_cm3": 4.16, "volume_Å3_per_atom": 38.36, "magnetic_order": "none", "formation_energy_with_spin_orbit_eV_per_atom": -1.731, "band_gap_with_spin_orbit_eV": 3.71, "least_direct_gap_with_spin_orbit_eV": 3.75, "dimensions_of_bonding": 3, "is_polar": false, "nearest_neighbours_Å": {"La–Br": 2.95, "Pb–Br": 3.02, "K–Br": 3.25}, "neighbours": {"K": "6 Br at 3.25 Å [KBr₆ octahedron, angles 84 to 96°]", "Pb": "6 Br at 3.02 Å [PbBr₆ octahedron, angles 82 to 93°]", "La": "6 Br at 2.95 Å [LaBr₆ octahedron, angles 85 to 93°]", "Br": "1 La at 2.95 Å, 1 Pb at 3.02 Å and 1 K at 3.25 Å"}, "lowest_mixture_of_other_formulas": [{"formula": "KPb2Br5", "space_group": "P2_1/c", "share_of_atoms": 0.444, "formation_energy_eV_per_atom": -1.308, "structure_is_from": "the Materials Project"}, {"formula": "LaBr3", "space_group": "P6_3/m", "share_of_atoms": 0.333, "formation_energy_eV_per_atom": -2.301, "structure_is_from": "the Materials Project"}, {"formula": "K2LaBr5", "space_group": "Pnma", "share_of_atoms": 0.222, "formation_energy_eV_per_atom": -2.177, "structure_is_from": "the Materials Project"}], "energy_above_that_mixture_meV_per_atom": 67}, "structure": {"cell": {"a": 7.709, "c": 13.416}, "sites": [["K", "2b", 0, 0, 0], ["Pb", "2c", "1/3", "2/3", 0.25], ["La", "2d", "2/3", "1/3", 0.25], ["Br", "12i", 0.0075, 0.364, 0.6257]], "relaxed_in": "r²SCAN+rVV10", "before_relaxation": {"source": "a calculated one from the Alexandria database", "space_group": "P-31c", "cell": {"a": 7.802, "c": 14.246}, "sites": [["K", "2b", 0, 0, 0], ["Pb", "2c", "1/3", "2/3", 0.25], ["La", "2d", "2/3", "1/3", 0.25], ["Br", "12i", 0.0098, 0.3668, 0.6322]]}}, "notes_on_the_results": {"notes": ["Through its 6 Br, Pb shares edges with 3 La. Through its 6 Br, La shares edges with 3 Pb. That count leaves out K.", "No moments survive from a start with parallel spins.", "The band gap is indirect, from a point near k = (0.36, −0.18, 0.11) to M. At their nearest, the two edges' k-points lie 0.27 Å⁻¹ apart. The least direct gap lies at a point near k = (0.39, −0.19, 0.05). Here k is in the reciprocal axes of the conventional cell."], "on_the_method": {"known_error": "On compounds with a large volume per atom in our tests, it missed measured formation enthalpies by 0.06 eV per atom and volumes by 1.7% on average. Its competing phases and elements may have used any of our builds. Put on one zero, their energies agreed within 0.13 meV per atom in nine of ten, but about one magnetic run in fifty ended in another state."}}, "run_times": {"relaxation_and_ground_state": ["The learned potential PET-MAD, first guess at the structure, which DFT may not use (18 atoms): 16 s on 4 vCPUs (AMD EPYC).", "r²SCAN+rVV10 single point, 2 runs (18 atoms): 14 s (12 k-points) and 42 s (18 k-points, spin-polarised) on 4 vCPUs (Intel Xeon).", "r²SCAN+rVV10 relaxation, 2 runs (18 atoms): 7 s (75 k-points, 2 steps) and 9 s (18 k-points, 7 steps) on 16 vCPUs (AMD EPYC).", "r²SCAN+rVV10 single point with band energies, 2 runs (18 atoms, 18 k-points): 13 s (bands at 32 k-points) and 14 s (bands at 30 k-points) on 16 vCPUs (Intel Xeon).", "r²SCAN+rVV10+SOC single point with band energies, 2 runs (18 atoms, 12 k-points): 16 s (with a search for the band edges over many further k-points) and 22 s (bands at 12 k-points) on 16 vCPUs (AMD EPYC).", "Together these used 26 vCPU-minutes."]}}